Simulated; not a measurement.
{"formula": "WNiPt3", "space_group": "C2/c", "property": "orbital make-up of the electronic states", "method": {"name": "r²SCAN, with Löwdin's projections of the states", "program": "our DFT code", "known_error": "In our tests on 61 crystals, our DFT code and VASP agreed within 0.05 eV on a centre and 1 point on a share nine times in ten, but another choice of orbitals often changes a share by 10 to 60% of itself, and typically moves a centre by 0.1 eV, or by 0.3 for an early metal's d and 0.7 for a metal's p."}, "notes": ["Our DFT code projects the states on free atoms' orbitals, made orthogonal by Löwdin's method, and our own script averages over energy, so counts and shares are approximate.", "A shell's centre is the mean energy of the middle 80% of its filled states, over all its element's atoms, and its marks are the means around their 10% and 90% points. Its count includes its share of the bonds, so a formally empty shell has one too.", "Energies are from the Fermi level, and states are counted down to −12 eV, or −17 for W 5d. A shell may have gaps between its marks, so its centre is a mean and needn't be a level. Weight in a distant band can pull a mark far out, and the centre too.", "Densities of states are of both spins, and are converged to about 5%, except beside narrow peaks and in dips. Those at the Fermi level are averaged over about 0.1 eV, so beside a steep edge they take in its tail.", "The rest of the states lies in shells that aren't named, such as most elements' outer s, or in no orbital, as between the atoms. Most metals' empty p shells aren't projected on, so their neighbours' counts and shares take in part of that weight.", "These states are calculated without spin–orbit coupling, which would split Pt 5d and W 5d."], "values": {"filled_shells": {"W 5d": {"electrons_per_atom": 4.8, "centre_eV": -3.6, "lower_mark_eV": -6.6, "upper_mark_eV": -0.7}, "Ni 3d": {"electrons_per_atom": 8.8, "centre_eV": -1.6, "lower_mark_eV": -3.7, "upper_mark_eV": -0.4}, "Pt 5d": {"electrons_per_atom": 8.9, "centre_eV": -4.05, "lower_mark_eV": -6.5, "upper_mark_eV": -1.2}}, "states_at_the_fermi_level_per_eV_per_atom": 0.78, "mean_states_per_eV_per_atom_in_ranges_from_the_fermi_level": {"−1.5 to 0 eV": 1.23, "−0.3 to 0 eV": 0.95, "0 to 0.3 eV": 0.63, "0 to 1.5 eV": 0.66}, "shares_at_the_fermi_level_percent": {"Pt 5d": 38, "Ni 3d": 27, "W 5d": 24, "the rest": 10}, "states_at_the_fermi_level_per_eV_per_atom_of_its_element": {"W 5d": 0.93, "Ni 3d": 1.07, "Pt 5d": 0.5}}, "structure": {"cell": {"a": 4.704, "b": 13.81, "c": 4.689, "beta": 109.26}, "sites": [["W", "4e", 0, 0.1489, 0.25], ["Ni", "4e", 0, 0.3464, 0.25], ["Pt", "4e", 0, 0.5563, 0.25], ["Pt", "4e", 0, 0.7509, 0.25], ["Pt", "4e", 0, 0.9467, 0.25]], "relaxed_in": "r²SCAN", "starting_structure": "a calculated one from the Alexandria database"}, "ground_state": {"method": "r²SCAN", "program": "our DFT code", "energy_above_hull_meV_per_atom": 30, "magnetic_order": "none"}, "notes_on_the_results": {"notes": ["Within 1.5 eV of the Fermi level the density of states, per eV and atom and averaged over about 0.1 eV, is highest (1.58) at the lower end of that range. Within 1.5 eV of the Fermi level it is lowest (0.39) at +0.65 eV."]}, "run_times": {"this_property": ["Our DFT code, r²SCAN single point with density of states (10 atoms, 648 k-points, 3,840-point k-mesh for the density of states): 90 s on 16 vCPUs (AMD EPYC)."]}}